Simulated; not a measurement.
{"formula": "MgP2O6", "space_group": "C2/c", "property": "Seebeck coefficient against doping and temperature", "of": {"carriers": "holes"}, "method": {"name": "Boltzmann equation at a constant relaxation time, on HSE06's bands with spin–orbit coupling, as our own script fitted them to its levels and r²SCAN's", "program": "The DFT code and BoltzTraP2 26.3.1", "known_error": "In our only tests with gaps over 1 eV in r²SCAN, on three oxides and TiCoSb, whose gaps reach 2.2 eV, it fell short of all 14 measured coefficients, typically by a third."}, "notes": ["BoltzTraP2 interpolated the bands from 153 k-points that symmetry leaves distinct, and misses further points near the edges by about 1 meV.", "Each mass is that of one parabolic band with as many holes and the same conductivity or Seebeck coefficient.", "The values without an axis are for grains of all orientations side by side. In so low a symmetry the axes are the conductivity's principal ones, which are found anew at each doping and temperature.", "While one sign of carrier conducts, the coefficient depends on how the relaxation time changes with energy, and not on its length. The second set of values has scattering in proportion to the density of states, which in doped crystals missed measurements by more, nearly always falling short, and sometimes had the wrong sign.", "The highest power factor is sought among the dopings of 10¹⁷ to 10²¹ per cm³ that give the coefficient the carriers' own sign, and leave the Fermi level within 0.5 eV of the gap.", "Doping only moves the Fermi level in the static crystal's bands, which is crude at 10²¹ per cm³. Phonon drag and polarons are left out, and whether the crystal can be so doped or so heated isn't calculated.", "The remaining notes are on the crystal's structure and ground state.", "The gap in r²SCAN is typically 20 to 30% too narrow, by our tests."], "structure": {"cell": {"a": 11.749, "b": 8.261, "c": 9.982, "beta": 119.04}, "sites": [["Mg", "4c", 0.25, 0.25, 0], ["Mg", "4e", 0, 0.5526, 0.25], ["P", "8f", 0.0088, 0.2383, 0.4768], ["P", "8f", 0.1972, 0.0096, 0.6967], ["O", "8f", 0.0289, 0.3809, 0.4033], ["O", "8f", 0.0493, 0.2588, 0.9185], ["O", "8f", 0.0759, 0.1072, 0.1517], ["O", "8f", 0.1444, 0.146, 0.5665], ["O", "8f", 0.2016, 0.4191, 0.8246], ["O", "8f", 0.2333, 0.0795, 0.8474]], "relaxed_in": "r²SCAN", "starting_structure": "a calculated one from the Materials Project"}, "values": {"net_doping_per_cm3": [1e+18, 1e+19, 1e+20, 1e+21], "seebeck_coefficient_microvolt_per_K": {"300 K": [712, 514, 317, 124], "600 K": [759, 560, 361, 159], "900 K": [787, 588, 390, 189]}, "seebeck_coefficient_with_scattering_by_density_of_states_microvolt_per_K": {"300 K": [672, 474, 280, 102], "600 K": [735, 536, 338, 138], "900 K": [765, 566, 368, 166]}, "seebeck_coefficient_by_axis_microvolt_per_K": {"best conducting": {"300 K": [720, 521, 324, 128], "600 K": [760, 562, 363, 160], "900 K": [784, 586, 387, 185]}, "second": {"300 K": [693, 495, 298, 112], "600 K": [750, 552, 354, 154], "900 K": [787, 589, 390, 192]}, "third": {"300 K": [695, 497, 300, 112], "600 K": [757, 559, 361, 164], "900 K": [803, 604, 406, 211]}}, "conductivity_over_relaxation_time_1e18_per_ohm_m_s": {"300 K": [0.0068, 0.068, 0.67, 6.0], "600 K": [0.0048, 0.047, 0.47, 4.2], "900 K": [0.0033, 0.033, 0.32, 2.9]}, "conductivity_over_relaxation_time_by_axis_1e18_per_ohm_m_s": {"best conducting": {"300 K": [0.015, 0.15, 1.5, 14], "600 K": [0.011, 0.11, 1.1, 9.4], "900 K": [0.0073, 0.073, 0.73, 6.5]}, "second": {"300 K": [0.0035, 0.035, 0.34, 2.8], "600 K": [0.0022, 0.022, 0.22, 1.9], "900 K": [0.0015, 0.015, 0.15, 1.3]}, "third": {"300 K": [0.0022, 0.022, 0.21, 1.7], "600 K": [0.0014, 0.014, 0.14, 1.2], "900 K": [0.00099, 0.0099, 0.097, 0.88]}}, "fermi_level_below_the_valence_band_top_eV": {"300 K": [-0.16, -0.1, -0.04, 0.04], "600 K": [-0.37, -0.25, -0.13, 0.01], "900 K": [-0.6, -0.42, -0.24, -0.05]}, "conductivity_mass_in_electron_masses": {"300 K": [4.1, 4.1, 4.2, 4.7], "600 K": [5.9, 5.9, 6.0, 6.8], "900 K": [8.6, 8.6, 8.7, 9.8]}, "seebeck_mass_in_electron_masses": {"300 K": [5.5, 5.5, 5.4, 4.7], "600 K": [3.9, 3.9, 3.8, 3.3], "900 K": [3.2, 3.2, 3.2, 2.9]}, "highest_power_factor_over_relaxation_time_1e10_W_per_m_K2_s": {"300 K": 11, "600 K": 11, "900 K": 10}, "doping_at_that_power_factor_per_cm3": {"300 K": 5e+20, "600 K": 7e+20, "900 K": 9e+20}, "seebeck_coefficient_at_that_power_factor_microvolt_per_K": {"300 K": 175, "600 K": 197, "900 K": 199}, "gap_of_these_bands_eV": 7.74}, "ground_state": {"method": "r²SCAN", "program": "dft", "energy_above_hull_meV_per_atom": 0, "magnetic_order": "none"}, "notes_on_the_results": {"notes": ["The bands are r²SCAN's, corrected by a fit to HSE06's own levels at 36 k-points. Near the edges the fit misses a point that is left out of it by about 1 meV, on average.", "The bands have a gap of 7.74 eV, against a gap of 6.55 eV in r²SCAN with spin–orbit coupling.", "Within 0.3 eV of their top, the valence bands have maxima at a point near k = (0.02, 0.75, 0) (2 valleys) and at the zone-boundary point k = (1, 0, −0.5) (one valley, 0.27 eV lower). Here k is in the reciprocal axes of the conventional cell. Valleys with a barrier of under 15 meV between them count as one."]}, "run_times": {"this_property": ["r²SCAN+SOC single point with band energies, 6 runs (36 atoms, 30 k-points): from 30 s (bands at 6 k-points) to 77 s (bands at 59 k-points) on 16 vCPUs (AMD EPYC), summing to 5.1 min.", "Gaussian-process model of a hybrid's correction to the bands, 3 runs: 1 to 2 s each on 4 vCPUs, summing to 5 s.", "HSE06+SOC single point with band energies, 5 runs (36 atoms, 12 k-points, bands at 6 k-points, light settings): 90 s to 1.9 min each on 32 vCPUs (AMD EPYC), summing to 8.0 min.", "BoltzTraP2, band interpolation and Boltzmann transport (36 atoms, 19 bands, 153 irreducible k-points): 6 s on 4 vCPUs (AMD EPYC).", "BoltzTraP2, band interpolation and search for valleys (36 atoms, 19 bands, 153 irreducible k-points): 3 s on 4 vCPUs (AMD EPYC).", "Together these used 5.6 vCPU-hours."]}}